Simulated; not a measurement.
{"material": "amorphous Si₄₄Se₅₆", "family": "infrared chalcogenide glasses", "design": {"base": "Se", "second": "Si", "second_percent": 44, "third": null, "third_percent": 0, "fourth": null, "fourth_percent": 0}, "nominal_atomic_percent": {"Se": 56.0, "Si": 44.0}, "method": "One cell of this glass, which learned potentials quenched from the melt and DFT then relaxed. One cell's values scatter about the glass's. The melts were cooled under a load, which was chosen to bring six trial glasses near their measured densities. So fast a quench leaves more disorder than a real glass has, and the composition may really crystallise or unmix. VASP then calculated the cells in r²SCAN+rVV10 at one k-point, without spin. A cell counts as relaxed if no force is over 0.15 eV/Å. A learned potential proposes how the ions follow a strain or a field, and directions in which it slides are pinned. That can leave one cell's modulus a fifth too high. The moduli are Voigt's averages, an upper bound. Neighbours are counted within 0.4 Å of the sum of their covalent radii but not across four-membered rings, and their means are over the atoms. The mean bond length averages each kind of bond's median. The formation energy is from the elements' crystals and molecules, whose runs had their own cutoff and k-meshes, with no correction. The electrons' responses are plain r²SCAN's. The spectrum is of independent electrons on a finer mesh, with the empty bands raised by HSE06's shift. Tauc's line is fitted where α is 100,000 to 400,000 per cm. The index is at 1550 nm, from that spectrum alone. The index leaves out the defects' absorption, below the Tauc gap or under 0.25 eV in r²SCAN. A nearly gapless cell's index can be a fifth from the others'.", "check_against_measurements": {"summary": "Against measurements on chalcogenide films and glasses, this method's mean error, and its root-mean-square error in a change, were: density 3% low and 4% (32 cases, and 1 with no value); Young's modulus 14% low and 20% (32 cases); index 7% high and 11% (18 cases); dielectric constant κ 4% high and 24% (8 cases, and 2 with no value); Tauc gap 22% low and 29% (27 cases). Over amorphous materials of all sorts, they were 1% high and 2% for 50 bond lengths, and 1% high and 13% for 53 coordination numbers. Between like materials the Tauc gap did no better than predicting no change. There were too few cases to judge dielectric constant κ. No formation energy or thermal conductivity was compared.", "properties": {"density": {"bar": "met", "least_change_taken_as_resolved": "10%"}, "Young's modulus": {"bar": "missed, with an error in a change of 20%, against a bar of 13% and 44% for predicting no change", "least_change_taken_as_resolved": "22%"}, "refractive index": {"bar": "missed, with an error in a change of 11%, against a bar of 3.5% and 22% for predicting no change", "least_change_taken_as_resolved": "13%"}, "mean bond length": {"bar": "missed, with an error in a change of 2.7% among films, against a bar of 2% and 22% for predicting no change", "least_change_taken_as_resolved": "4%"}, "mean coordination number": {"bar": "missed, with an error in a change of 13% (15% among films), against a bar of 10% and 69% for predicting no change", "least_change_taken_as_resolved": "17%"}}, "failed": {"Tauc gap, between like materials": "an error in a change of 29%, against a bar of 9% and 24% for predicting no change"}}, "atoms_in_the_cell": {"Se": 56, "Si": 44}, "density_g_per_cm3": 3.413, "youngs_modulus_gpa": 27.49, "mean_coordination": 2.88, "mean_bond_length_angstrom": 2.309, "formation_energy_ev_per_atom": -0.294, "static_dielectric_constant": 7.935, "refractive_index": 2.424, "tauc_gap_ev": 2.205, "bulk_modulus_gpa": 20.626, "shear_modulus_gpa": 10.756, "electronic_dielectric_constant": 6.024, "hse06_gap_between_levels_at_gamma_ev": 0.942, "failures": [], "structure_from_the_learned_potential": {"cubic_cell_side_angstrom": 14.018, "positions_angstrom": {"Se": [[7.765, 3.142, 13.339], [12.387, 12.284, 2.272], [9.907, 13.15, 8.375], [11.302, 9.279, 0.256], [12.724, 10.01, 8.601], [4.092, 13.958, 3.026], [2.826, 3.861, 4.473], [0.758, 10.735, 13.952], [7.62, 6.023, 3.147], [1.894, 8.698, 10.351], [13.767, 3.073, 6.622], [9.1, 9.568, 3.635], [12.112, 12.375, 12.396], [4.505, 8.075, 4.362], [10.311, 6.399, 7.624], [2.619, 12.124, 8.991], [13.92, 0.322, 9.424], [4.75, 10.329, 13.207], [6.796, 4.667, 7.04], [13.997, 4.182, 1.706], [5.605, 0.226, 13.604], [6.463, 5.085, 10.65], [2.228, 10.985, 3.33], [2.687, 7.562, 1.186], [6.547, 0.144, 6.839], [6.516, 12.336, 10.336], [13.282, 6.035, 9.506], [5.667, 8.752, 9.909], [3.094, 5.71, 8.641], [2.783, 1.051, 6.81], [10.856, 1.596, 2.605], [10.983, 1.475, 12.168], [2.77, 0.094, 11.97], [11.207, 4.728, 4.319], [9.798, 2.193, 6.22], [6.914, 6.535, 13.477], [2.053, 9.32, 6.706], [13.173, 7.64, 2.618], [9.721, 10.343, 10.335], [0.128, 12.642, 6.152], [3.653, 5.205, 12.521], [7.29, 8.19, 6.415], [2.957, 2.453, 0.676], [4.594, 2.537, 9.638], [12.525, 10.105, 5.132], [8.192, 1.997, 9.503], [13.838, 6.738, 6.313], [9.333, 13.01, 4.401], [7.258, 2.186, 3.358], [10.847, 4.966, 13.874], [0.054, 6.652, 13.21], [10.053, 4.636, 10.501], [13.882, 0.867, 0.235], [0.684, 0.914, 3.656], [5.75, 11.107, 5.005], [0.677, 3.196, 11.472]], "Si": [[12.515, 7.864, 4.83], [0.954, 2.149, 1.757], [12.576, 11.168, 0.258], [1.339, 13.59, 7.803], [13.35, 4.805, 5.186], [8.47, 9.77, 12.162], [4.395, 11.681, 3.172], [8.034, 6.556, 7.788], [7.483, 1.022, 12.775], [9.368, 13.837, 12.245], [1.386, 7.297, 3.118], [6.802, 7.47, 1.547], [6.834, 12.885, 1.02], [1.439, 6.485, 10.019], [1.472, 2.247, 5.359], [8.524, 7.561, 4.575], [12.756, 7.265, 11.389], [9.225, 1.345, 4.186], [1.576, 1.73, 13.021], [7.799, 9.561, 1.749], [7.358, 7.196, 10.005], [10.6, 6.325, 12.008], [2.395, 8.975, 4.446], [8.526, 7.478, 12.074], [1.286, 12.993, 10.651], [6.937, 13.019, 4.877], [10.437, 13.412, 2.134], [10.551, 6.681, 5.34], [0.036, 10.446, 6.786], [6.364, 0.103, 2.96], [8.587, 0.808, 7.59], [5.682, 10.703, 1.374], [4.15, 4.673, 10.368], [1.425, 5.298, 11.985], [9.29, 10.413, 0.181], [9.094, 12.733, 0.341], [0.065, 11.308, 11.816], [13.728, 9.347, 10.581], [8.821, 12.449, 10.307], [9.885, 3.467, 12.459], [6.56, 3.496, 8.953], [1.016, 5.007, 3.586], [4.66, 8.363, 2.07], [6.329, 10.33, 11.509]]}}, "structure_relaxed_by_dft": {"cubic_cell_side_angstrom": 14.014, "positions_angstrom": {"Se": [[8.092, 3.069, 13.844], [12.311, 12.308, 2.247], [9.902, 13.13, 8.315], [11.179, 9.313, 0.298], [12.745, 9.908, 8.573], [4.057, 13.94, 3.108], [2.807, 3.847, 4.508], [0.693, 10.598, 13.983], [7.669, 6.067, 3.083], [1.929, 8.676, 10.288], [13.75, 3.114, 6.697], [9.024, 9.614, 3.63], [12.154, 12.384, 12.382], [4.571, 8.023, 4.284], [10.337, 6.312, 7.585], [2.691, 12.118, 9.036], [13.902, 0.202, 9.492], [4.778, 10.2, 13.154], [6.774, 4.664, 7.051], [13.96, 4.219, 1.753], [5.645, 0.436, 13.614], [6.537, 4.959, 10.708], [2.25, 10.905, 3.32], [2.681, 7.296, 1.214], [6.618, 0.213, 6.792], [6.512, 12.351, 10.307], [13.315, 6.0, 9.52], [5.715, 8.687, 9.848], [3.105, 5.648, 8.624], [2.74, 1.075, 6.874], [10.793, 1.571, 2.51], [10.946, 1.479, 12.105], [2.773, 0.012, 12.096], [11.208, 4.759, 4.232], [9.878, 2.254, 6.118], [6.958, 6.569, 13.431], [2.085, 9.231, 6.699], [13.203, 7.692, 2.585], [9.76, 10.466, 10.37], [0.252, 12.572, 6.153], [3.674, 5.089, 12.494], [7.335, 8.192, 6.449], [2.916, 2.437, 0.755], [4.618, 2.504, 9.515], [12.505, 10.112, 5.155], [8.298, 1.97, 9.431], [13.755, 6.753, 6.313], [9.327, 13.045, 4.419], [7.176, 2.139, 3.404], [11.029, 5.065, 13.889], [0.141, 6.67, 13.171], [10.015, 4.629, 10.605], [13.81, 0.885, 0.289], [0.627, 0.933, 3.708], [5.683, 11.163, 5.182], [0.682, 3.134, 11.495]], "Si": [[12.488, 7.882, 4.778], [0.894, 2.17, 1.803], [12.52, 11.163, 0.26], [1.358, 13.542, 7.86], [13.312, 4.791, 5.215], [8.459, 9.789, 12.102], [4.421, 11.665, 3.244], [8.053, 6.497, 7.783], [7.17, 1.55, 12.284], [9.07, 0.111, 12.235], [1.404, 7.258, 3.136], [6.765, 7.499, 1.498], [6.718, 12.922, 0.91], [1.486, 6.448, 10.015], [1.433, 2.246, 5.409], [8.505, 7.587, 4.557], [12.795, 7.268, 11.375], [9.213, 1.37, 4.137], [1.56, 1.678, 13.086], [7.702, 9.615, 1.749], [7.376, 7.115, 10.017], [10.649, 6.338, 12.016], [2.48, 8.918, 4.438], [8.583, 7.496, 12.051], [1.333, 12.932, 10.721], [6.901, 13.025, 4.864], [10.316, 13.387, 2.063], [10.532, 6.677, 5.307], [0.078, 10.376, 6.782], [6.334, 0.053, 2.904], [8.682, 0.861, 7.483], [5.629, 10.783, 1.39], [4.216, 4.612, 10.332], [1.454, 5.233, 11.967], [9.176, 10.47, 0.164], [8.979, 12.811, 0.237], [0.07, 11.258, 11.853], [13.764, 9.327, 10.563], [8.838, 12.595, 10.34], [9.925, 3.472, 12.644], [6.63, 3.428, 8.95], [1.001, 4.991, 3.648], [4.601, 8.431, 1.955], [6.316, 10.332, 11.452]]}}, "run_times": ["melt and quench on a learned NEP in LAMMPS, and an anneal on PET-MAD-S 1.6, 6 runs (100 atoms): 1,025 to 1,618 s each on 4 vCPUs (AMD EPYC).", "r²SCAN+rVV10 relaxation in VASP, 6 runs (100 atoms): 520 to 2,048 s each on 16 vCPUs (AMD EPYC, Intel Xeon).", "r²SCAN response to a field in VASP, 4 runs (100 atoms): 1,579 to 2,584 s each on 16 vCPUs (AMD EPYC, Intel Xeon).", "r²SCAN+rVV10 force constants in VASP, 4 runs (100 atoms): 513 to 902 s each on 16 vCPUs (AMD EPYC, Intel Xeon).", "r²SCAN+rVV10 elastic constants in VASP, 6 runs (100 atoms): 1,045 to 1,796 s each on 16 vCPUs (AMD EPYC, Intel Xeon).", "HSE06 levels in VASP, 4 runs (100 atoms): 82 to 238 s each on 16 vCPUs (AMD EPYC, Intel Xeon).", "r²SCAN optical spectrum in VASP, 4 runs (100 atoms): 443 to 926 s each on 16 vCPUs (AMD EPYC, Intel Xeon)."]}